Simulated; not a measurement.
{"formula": "Sr2ZnBiP", "space_group": "P2_1/m", "property": "large polarons", "method": {"name": "r²SCAN+rVV10, by Fröhlich's model and Feynman's solution of it, from the band masses, the Born charges and the vibrations at Γ, with the response to a field in r²SCAN", "program": "dft", "known_error": "In our tests on six simple semiconductors and halides, the electrons' coupling lay within 20% of the value that follows from measurements in five (listed by Devreese, arXiv:cond-mat/0004497) and was half of it in CuCl (whose measured phonon we took from memory), and holes, edges of d or f bands and compounds of Pb, Bi or Po weren't tested."}, "notes": ["Spin–orbit coupling is left out. Where an edge is made of the levels of Bi, other than s levels, it can change that carrier's mass severalfold, and the other values change with the mass.", "Masses are in electron masses, at the polar phonons' energy from each band edge, and α is the Fröhlich coupling. The model leaves out short-range forces, which can trap a carrier whatever its α.", "Here k is in the reciprocal vectors of the cell that is given.", "The remaining notes are on the crystal's structure and ground state.", "Without spin–orbit coupling, the gap in r²SCAN+rVV10 of a compound of Pb, Bi or Po can be far wider than the real one, as it is in PbTe and Bi₂Te₃.", "With spin–orbit coupling a gap in r²SCAN+rVV10 is usually too narrow, so it needn't be nearer the real one than the gap without."], "caution": "Some of these results are doubtful; see the notes after them.", "values": {"electron_frohlich_coupling": 0.888, "electron_polaron_binding_meV": 19, "electron_polaron_mass_m_e": 0.71, "hole_frohlich_coupling": 0.538, "hole_polaron_binding_meV": 11, "hole_polaron_mass_m_e": 0.14, "mean_longitudinal_polar_phonon_meV": 21}, "structure": {"cell": {"a": 7.585, "b": 4.484, "c": 9.378, "beta": 106.74}, "sites": [["Sr", "2e", 0.1946, 0.25, 0.3932], ["Sr", "2e", 0.2259, 0.25, 0.9733], ["Zn", "2e", 0.5191, 0.25, 0.74], ["Bi", "2e", 0.6938, 0.25, 0.3014], ["P", "2e", 0.8286, 0.25, 0.8235]], "relaxed_in": "r²SCAN+rVV10", "starting_structure": "a calculated one from the Alexandria database"}, "ground_state": {"method": "r²SCAN+rVV10", "program": "dft", "energy_above_hull_meV_per_atom": 3, "magnetic_order": "none"}, "notes_on_the_results": {"notes": ["ε∞ is 10.27 and ε₀ is 17.3, and 1/ε∞ − 1/ε₀, as a mean over directions, is 0.0411. The longitudinal polar modes that screen most lie between 10 and 46 meV. One mean stands for them only roughly.", "Electrons, at a point near k = (0.31, 0.47, −0.17): the conductivity mass is 0.60, and α uses ⟨√m⟩² = 0.64, over 2 bands. Summed over the polar modes, α is 0.89, and with a mean phonon of 21 meV the length √(ħ/2mω) is 16.9 Å. The polaron is bound by 18.6 meV, and its mass is 0.71. By direction and band, the masses run from about 0.31 to 1.3 or more, so one mass stands for them only roughly. Another valley at Γ, 0.12 eV further from the gap, is left out.", "Holes, at Γ: the conductivity mass is 0.13, and α uses ⟨√m⟩² = 0.20. Summed over the polar modes, α is 0.54, and with a mean phonon of 20 meV the length √(ħ/2mω) is 30.5 Å. The polaron is bound by 11.0 meV, and its mass is 0.14. With the band's anisotropy, the coupling is taken to add to the polaron's mass as α = 0.76 would in a round band. By direction and band, the masses run from about 0.047 to 0.71 or more, so one mass stands for them only roughly.", "With so narrow a calculated gap, ε∞ and a light band's mass can be far off, and the polarons' values with them."]}, "run_times": {"this_property": ["r²SCAN+rVV10 finite-difference Γ-point phonons with their ground state (10 atoms, 120 k-points): 1.9 min on 16 vCPUs (AMD EPYC).", "r²SCAN DFPT permittivity and Born charges with their ground state (10 atoms, 120 k-points, further k-points of its own for the field's response): 2.2 min on 16 vCPUs (AMD EPYC).", "r²SCAN+rVV10 single point with band energies, 2 runs (10 atoms, 72 k-points): 14 s (bands at 105 k-points) and 18 s (bands at 393 k-points) on 16 vCPUs (AMD EPYC).", "r²SCAN+rVV10 single point with band energies, 3 runs (10 atoms, 72 k-points): from 12 s (bands at 1 k-point) to 13 s (bands at 5 k-points) on 4 vCPUs (AMD EPYC), summing to 37 s.", "Together these used 76 vCPU-minutes."]}}